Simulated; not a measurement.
{"formula": "BaAlCl5", "space_group": "C2/c", "property": "spin–orbit splittings at the band edges", "method": {"name": "r²SCAN with spin–orbit coupling", "program": "dft", "known_error": "In our tests on 11 semiconductors with no atom heavier than tellurium, r²SCAN's split-off energies were typically 5% under the measured ones (in Carrier and Wei, arXiv:cond-mat/0403409), while its gaps are usually too narrow, and its spin splittings have had only one test against measurement (Sakano et al., arXiv:1205.3005)."}, "notes": ["The bands, and so the gap, were made self-consistent with spin–orbit coupling, with no atom moved.", "The crystal has an inversion, which with time reversal keeps every level twofold, so no band's spins are split.", "The remaining notes are on the crystal's structure and ground state.", "The gap of a halide in r²SCAN+rVV10 is typically 25 to 35% too narrow, by our tests."], "values": {"r²SCAN_gap_without_the_coupling_eV": 5.39, "r²SCAN_gap_with_the_coupling_eV": 5.37, "valence_top_at": "Γ", "conduction_bottom_at": "Γ", "valence_spin_splitting_meV": 0, "valence_spin_splitting_coefficient_α_eV_Å": 0, "conduction_spin_splitting_meV": 0, "conduction_spin_splitting_coefficient_α_eV_Å": 0}, "structure": {"cell": {"a": 10.605, "b": 9.38, "c": 11.152, "beta": 118.19}, "sites": [["Ba", "4c", 0.25, 0.25, 0], ["Al", "4e", 0, 0.1918, 0.25], ["Cl", "4e", 0, 0.6624, 0.25], ["Cl", "8f", 0.1386, 0.3246, 0.2074], ["Cl", "8f", 0.1262, 0.0652, 0.4279]], "relaxed_in": "r²SCAN+rVV10", "starting_structure": "a calculated one from the Alexandria database"}, "ground_state": {"method": "r²SCAN+rVV10", "program": "dft", "energy_above_hull_meV_per_atom": 119, "magnetic_order": "none"}, "notes_on_the_results": {"notes": ["Without the coupling, neither edge is a threefold level that lies clear of the other bands, so no split-off energy is given."]}, "run_times": {"this_property": ["r²SCAN single point (14 atoms, 30 k-points): 7 s on 4 vCPUs (AMD EPYC).", "r²SCAN single point (14 atoms, 98 k-points): 9 s on 16 vCPUs (Intel Xeon).", "r²SCAN single point with band energies, 2 runs (14 atoms, 30 k-points): 7 s (bands at 51 k-points) and 14 s (bands at 27 k-points) on 16 vCPUs (Intel Xeon).", "r²SCAN+SOC single point with band energies (14 atoms, 30 k-points, with a search for the band edges over many further k-points): 33 s on 16 vCPUs (Intel Xeon).", "Together these used 17 vCPU-minutes."]}}